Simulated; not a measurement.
{"series": "Guests put into the same voids of amorphous Ni₅₅W₄₅, in which only the guest changes", "guest": "Ru", "host": "amorphous Ni₅₅W₄₅", "what": "One extra Ru atom, put in turn into each cell's roomiest void and the roomiest that lies 4.5 Å or more from that, and the lowest way that was found out of the place in which it comes to rest. That can be the site of a host atom, which it has pushed away. These are single hops, often uphill or with neighbours moving too, and not a path across the film.", "method": "Plane-wave PAW DFT in our DFT code, in neutral cells at the host's own lattice, with a Gaussian smearing of 0.1 eV and no vibrational terms. r²SCAN relaxed the atoms to about 0.025 eV/Å, and ran climbing-image elastic bands to 0.06, at the one k-point (¼, ¼, ¼) and without the program's default test that a top has only one unstable direction. Its energies are single points with a search for lower electronic states, on a shifted 2×2×2 mesh, with a smooth cutoff centred on 510 eV, and are extrapolated to no smearing. PBEsol and RPBE have the same structures, scaled to the host's volume in that functional, with no relaxation or search of their own, so a very low barrier can come out negative. They start from r²SCAN's state, or for a foreign guest from V to Ni afresh, with a moment on it.", "search": "The learned potential PET-MAD-S 1.6 let the guest fall, up to six times, to any lower state that it found within 2 Å or behind a barrier under 0.3 eV. It then pulled it in up to 16 directions until it rested in a well 2 Å or more away, and relaxed up to six of those paths. r²SCAN ran up to four of the lowest. From r²SCAN's start, another learned potential then made bands to up to 32 points around the guest, and r²SCAN ran up to three of the lowest. Where r²SCAN met a lower start, both searches proposed again from there, for up to six rounds in all. r²SCAN's lowest band from the last start that moves the guest 1.8 Å or more is given, with any that ends in a well preferred. In 2 of the voids a like guest's result pointed to a much lower path or site, so its path, or its whole structure with this guest in its place, was tried too, with more rounds from any lower start. ", "definitions": "The solution energy is the cell's with the guest, less the host's and that of an atom of the guest's element. Where the host relaxed to a lower state once the guest was taken out, that state is the reference (host_settled_by_eV). The barrier is the path's top over its start, and the top over the element is the sum of those two. Any settling of the glass along the path counts in its top and end. An element's reference is its crystal, relaxed in each functional: hexagonal close-packed Ru. A rate is (kT/h) exp(−barrier/kT), with that prefactor assumed, for a guest that is already at the start. It ignores the hop back, and so is no rate of diffusion. Neighbours lie within 0.45 Å of the sum of the two covalent radii. Charges and volumes are Bader's, and are null where the program warned of unstable basins at or beside the guest, and for Be, whose charges proved erratic. Moments are Hirshfeld's, and in a host that is otherwise no magnet a small one on the cell alone may be an artefact. atoms_near lists those within 3.6 Å of the guest, by their x, y and z from it in Å. band is at the one k-point, and gives each image's distance of the guest from its start in Å, and its energy in eV. Of the other bands, an unfinished one was usually stopped as too high, so its top is no saddle, and one to no well ends under 0.05 eV below its top. band's_warnings are the program's own codes. estimated_change_at_a_relaxed_volume_eV comes from the pressures and the bulk modulus, and isn't included in any value.", "lab_check": "This missed its check. In 16 scored cases in glasses of metals alone, the main method's mean barrier was on average 48% from the measured activation energy of diffusion (Hahn et al., 1987; Dörner and Mehrer, 1991; Sharma et al., 1994; Faupel et al., 2003; Rigoni et al., 2024), and too low in all, where our mark was 20%. So these single hops' barriers and rates shouldn't be taken for those of long-range diffusion. Changes between guests in one glass were off by a mean of 0.18 eV, or 65% of their measured size, and 8 of the 8 over 0.3 eV had the right sign. Ag's mean barrier in CuZr was 32% over a doubtful measurement that we had set aside beforehand. No solution energy was checked.", "known_errors": "Sites differ, so in nitrides and carbides a case's mean solution energy has a standard error of about 0.24 eV (34% of its typical size), and its mean barrier one of 0.23 eV (18%). In other hosts those are 0.16 eV (26%) and 0.18 eV (16%). A missed path leaves a barrier too high, and a missed site leaves a solution energy too high and usually its barrier too low. A settling of the glass that no run exposed counts as binding, and leaves a solution energy too low. The later rounds of the search lowered the first round's top by over 0.1 eV in 161 of 791 voids. In 5% of hops the motion across the top is chiefly the host's, so the barrier of the guest's own step may differ. In 15 cases, a search twice as hard from another seed moved 90 solution energies by a mean of 0.24 eV (31% of their mean size): 22 down and 14 up by over 0.1 eV, and at worst by 2.0. It moved 88 barriers by a mean of 0.29 eV (22% of their mean size): 22 down and 24 up by over 0.1 eV, and at worst by 2.5. It moved those 15 cases' mean barriers by a mean of 0.16 eV (12% of their mean size). Going from the one k-point to the mesh moved 1309 barriers of voids and vacancies by a mean of 0.05 eV (5% of their mean size), and a 3×3×3 mesh then moved 16 voids' barriers by a mean of 0.02 eV (1% of their mean size). VASP's r²SCAN, on the same structures, differed from 23 barriers by a mean of 0.005 eV (0.5% of their mean size). The test of a top's order left 13 voids' barriers unchanged, 12 of them in metallic glasses. Three more, in trial cells of nitrides, gave no comparison, as the repeat found a lower start. No larger cell was tried.", "the_host": {"cells": "3 periodic cells with no surface, chosen from four or five for a low energy and no strong Bragg peak, though so small a cell can be partly ordered or demixed. Learned potentials quenched them from the melt (NEP89, under 1 GPa, at about 2 and 30 K/ps; PET-MAD-S 1.6 at about 60 K/ps). The learned PET-MAD-S 1.6 annealed each briefly and kept whichever of 520 or more local disturbances, swaps of unlike atoms among them, lowered it, and r²SCAN relaxed it to about zero stress. Such a glass can still settle further, and a deposited film can be more porous, less pure or crystalline.", "atoms_in_a_cell": {"Ni": 55, "W": 45}, "in_r²SCAN_without_spin": {"density_g_cm3": 14.75, "one_cell's_rough_bulk_modulus_GPa": 280, "states_at_the_Fermi_level_per_eV_and_atom": 0.85, "mean_Bader_charges_e": {"Ni": -0.38, "W": 0.46}}}, "over_the_voids": {"solution_energy_eV": {"count": 6, "mean": {"r²SCAN": -0.02, "PBEsol": 0.02, "RPBE": 0.08}, "r²SCAN's_range": [-0.81, 1.18], "r²SCAN's_standard_error": 0.29, "methods'_agreement_beyond_0.05_eV": {"on_each_member's_sign": {"agree": 4, "disagree": 0, "too_close_to_tell": 2}, "on_each_pair's_order": {"agree": 14, "disagree": 0, "too_close_to_tell": 1}}}, "barrier_eV": {"count": 6, "mean": {"r²SCAN": 2.02, "PBEsol": 2.03, "RPBE": 1.83}, "r²SCAN's_range": [0.81, 3.27], "r²SCAN's_standard_error": 0.41, "methods'_agreement_beyond_0.05_eV": {"on_each_member's_sign": {"agree": 6, "disagree": 0}, "on_each_pair's_order": {"agree": 14, "disagree": 0, "too_close_to_tell": 1}}}, "top_over_the_element_eV": {"count": 6, "mean": {"r²SCAN": 2.0, "PBEsol": 2.06, "RPBE": 1.91}, "r²SCAN's_range": [1.28, 3.28], "r²SCAN's_standard_error": 0.31, "methods'_agreement_beyond_0.05_eV": {"on_each_member's_sign": {"agree": 6, "disagree": 0}, "on_each_pair's_order": {"agree": 14, "disagree": 0, "too_close_to_tell": 1}}}}, "voids": [{"cell": 1, "took_the_site_of_a_host_atom": "Ni", "solution_energy_eV": {"r²SCAN": -0.67, "PBEsol": -0.67, "RPBE": -0.52}, "barrier_eV": {"r²SCAN": 2.25, "PBEsol": 2.21, "RPBE": 2.01}, "top_over_the_element_eV": {"r²SCAN": 1.58, "PBEsol": 1.54, "RPBE": 1.49}, "end_over_start_eV": {"r²SCAN": 1.11, "PBEsol": 1.08, "RPBE": 0.93}, "log10_of_the_hop's_rate_per_s": {"100 °C": {"r²SCAN": -17.5, "PBEsol": -16.9, "RPBE": -14.3, "spread": 3.2}, "400 °C": {"r²SCAN": -3.7, "PBEsol": -3.4, "RPBE": -1.9, "spread": 1.8}}, "in_r²SCAN": {"start's_distance_from_the_void_Å": 1.8, "at_the_start": {"neighbours": {"Ni": {"count": 7, "shortest_Å": 2.62, "mean_Å": 2.77}, "W": {"count": 7, "shortest_Å": 2.52, "mean_Å": 2.88}}, "charge_e": -0.43, "volume_Å³": 16.1, "moment_μB": 0.0, "atoms_near": "W 0.19 0.20 2.51; Ni 2.00 -0.47 -1.61; W -2.51 -0.57 -0.50; W 2.27 1.31 0.31; Ni 0.04 2.37 1.25; W -0.35 -0.91 -2.52; Ni 0.64 -2.08 1.65; Ni -1.70 -1.30 1.72; Ni -0.97 -2.55 -0.33; Ni -1.92 1.79 -1.07; Ni 0.27 2.83 -0.96; W -2.24 1.49 1.48; W 1.45 -2.72 -0.58; W 1.73 1.69 -2.51"}, "host_atoms_displaced_over_1_Å_at_the_start": {"Ni": 3}, "rise_in_the_cell's_pressure_on_insertion_GPa": 2.36, "estimated_change_at_a_relaxed_volume_eV": {"solution_energy": -0.08, "barrier": -0.08}, "at_the_top": {"neighbours": {"Ni": {"count": 5, "shortest_Å": 2.46, "mean_Å": 2.5}, "W": {"count": 6, "shortest_Å": 2.63, "mean_Å": 2.84}}, "charge_e": -0.4, "volume_Å³": 15.5, "moment_μB": 0.0, "atoms_near": "Ni 0.04 2.43 -0.38; Ni -0.81 0.21 -2.32; Ni 0.77 -2.36 0.00; Ni 0.41 -1.22 2.13; Ni 2.50 -0.43 0.62; W -0.29 1.67 2.01; W -2.31 1.24 -0.27; W -2.08 -1.49 -0.85; W 1.79 -0.80 -1.90; W -1.94 -0.23 2.22; Ni -1.36 -2.63 1.23; W 1.20 1.77 -2.62; W -0.33 -2.61 -2.40; Ni 1.99 2.42 1.72"}, "moving_most_across_the_top": "W, 4.6 Å from the guest", "at_the_end": {"neighbours": {"Ni": {"count": 6, "shortest_Å": 2.48, "mean_Å": 2.53}, "W": {"count": 6, "shortest_Å": 2.51, "mean_Å": 2.74}}, "charge_e": -0.53, "volume_Å³": 15.0, "moment_μB": 0.0}, "jump_Å": 2.68, "neighbours_left_behind": 7, "other_atoms_that_moved_over_1_Å": ["W 2.9", "Ni 2.8", "W 2.8", "Ni 2.7"], "band": [[0.0, 0.0], [0.5, 1.17], [0.8, 1.0], [1.2, 1.34], [1.5, 2.0], [1.7, 1.67], [1.9, 2.12], [2.1, 2.27], [2.5, 1.59], [2.5, 1.35], [2.7, 1.17]], "other_bands'_tops_eV": ["3.20", "3.76", "3.76", "4.96 (unfinished)", "5.30 (unfinished)"], "proposed_paths_that_gave_no_band": 1, "moved_with_spin": false, "rise_in_the_cell's_pressure_from_start_to_top_GPa": 0.96}}, {"cell": 1, "took_the_site_of_a_host_atom": "W", "barrier_eV": {"r²SCAN": 3.06, "PBEsol": 3.12, "RPBE": 3.01}, "end_over_start_eV": {"r²SCAN": 2.46, "PBEsol": 2.55, "RPBE": 2.47}, "log10_of_the_hop's_rate_per_s": {"100 °C": {"r²SCAN": -28.4, "PBEsol": -29.2, "RPBE": -27.7, "spread": 1.5}, "400 °C": {"r²SCAN": -9.7, "PBEsol": -10.2, "RPBE": -9.4, "spread": 0.8}}, "in_r²SCAN": {"start's_distance_from_the_void_Å": 2.2, "at_the_start": {"neighbours": {"Ni": {"count": 5, "shortest_Å": 2.49, "mean_Å": 2.78}, "W": {"count": 8, "shortest_Å": 2.59, "mean_Å": 2.79}}, "charge_e": -0.63, "volume_Å³": 16.1, "moment_μB": 0.0, "atoms_near": "Ni -1.66 0.84 -1.65; W 0.17 -2.18 1.40; Ni 1.69 -0.12 1.97; W 0.23 1.91 1.79; W 2.27 1.35 -0.23; W -2.28 -1.27 -0.46; W 2.33 -1.44 -0.33; Ni -0.02 2.73 -0.53; W -2.36 1.07 1.07; Ni -0.65 -0.27 2.78; W 0.63 1.42 -2.48; Ni -0.37 -0.83 -3.01; W -0.12 -2.82 -1.66"}, "host_atoms_displaced_over_1_Å_at_the_start": {"Ni": 2, "W": 2}, "rise_in_the_cell's_pressure_on_insertion_GPa": 3.08, "estimated_change_at_a_relaxed_volume_eV": {"solution_energy": -0.14, "barrier": -0.13}, "at_the_top": {"neighbours": {"Ni": {"count": 4, "shortest_Å": 2.42, "mean_Å": 2.5}, "W": {"count": 6, "shortest_Å": 2.46, "mean_Å": 2.85}}, "charge_e": -0.43, "volume_Å³": 16.6, "moment_μB": 0.0, "cell's_moment_μB": 0.6, "atoms_near": "Ni 1.74 -1.47 0.81; Ni 0.01 1.59 -1.83; W -2.44 -0.31 -0.05; Ni -0.77 -1.61 1.70; W 1.96 1.58 0.64; W 2.21 0.03 -1.55; Ni 0.87 0.00 2.56; W -1.62 2.25 0.25; W -0.04 -3.21 -0.04; Ni -1.60 -0.49 -2.75; W -1.47 0.72 2.95; Ni 0.59 3.38 -0.05; Ni -2.47 1.60 -2.01"}, "moving_most_across_the_top": "the guest", "at_the_end": {"neighbours": {"Ni": {"count": 5, "shortest_Å": 2.42, "mean_Å": 2.53}, "W": {"count": 6, "shortest_Å": 2.54, "mean_Å": 2.74}}, "charge_e": -0.53, "volume_Å³": 15.9, "moment_μB": 0.0}, "jump_Å": 2.52, "neighbours_left_behind": 7, "other_atoms_that_moved_over_1_Å": ["W 2.5", "Ni 2.0"], "band": [[0.0, 0.0], [0.1, 0.14], [0.1, 0.38], [0.2, 1.06], [0.4, 1.62], [0.8, 2.04], [1.2, 2.62], [1.8, 3.1], [2.2, 2.81], [2.4, 2.5], [2.5, 2.4]], "other_bands'_tops_eV": ["3.43 (unfinished)", "3.59 (unfinished)", "3.78 (unfinished)", "3.92 (unfinished)"], "moved_with_spin": false, "rise_in_the_cell's_pressure_from_start_to_top_GPa": 1.22}}, {"cell": 2, "took_the_site_of_a_host_atom": "Ni", "solution_energy_eV": {"r²SCAN": -0.81, "PBEsol": -0.79, "RPBE": -0.69}, "barrier_eV": {"r²SCAN": 3.27, "PBEsol": 3.35, "RPBE": 3.14}, "top_over_the_element_eV": {"r²SCAN": 2.46, "PBEsol": 2.56, "RPBE": 2.45}, "end_over_start_eV": {"r²SCAN": 2.76, "PBEsol": 2.9, "RPBE": 2.65}, "log10_of_the_hop's_rate_per_s": {"100 °C": {"r²SCAN": -31.3, "PBEsol": -32.4, "RPBE": -29.5, "spread": 2.9}, "400 °C": {"r²SCAN": -11.4, "PBEsol": -11.9, "RPBE": -10.4, "spread": 1.5}}, "in_r²SCAN": {"start's_distance_from_the_void_Å": 1.3, "at_the_start": {"neighbours": {"Ni": {"count": 6, "shortest_Å": 2.52, "mean_Å": 2.73}, "W": {"count": 8, "shortest_Å": 2.53, "mean_Å": 2.83}}, "charge_e": -0.49, "volume_Å³": 15.4, "moment_μB": 0.0, "atoms_near": "Ni -1.86 0.16 1.69; W 2.28 -1.08 0.21; W 1.29 0.63 -2.10; Ni -1.81 -1.88 -0.06; Ni -0.99 1.88 -1.62; W 0.36 1.56 2.14; Ni -2.61 0.31 -0.60; W -1.17 -0.51 -2.43; W 0.47 -1.10 2.54; Ni 0.40 -2.73 0.65; Ni 2.63 1.43 0.44; W 0.38 -2.49 -1.75; W 0.90 3.00 -0.17; W -1.76 2.55 0.62"}, "host_atoms_displaced_over_1_Å_at_the_start": {"Ni": 1}, "rise_in_the_cell's_pressure_on_insertion_GPa": 2.24, "estimated_change_at_a_relaxed_volume_eV": {"solution_energy": -0.08, "barrier": -0.14}, "at_the_top": {"neighbours": {"Ni": {"count": 3, "shortest_Å": 2.53, "mean_Å": 2.64}, "W": {"count": 5, "shortest_Å": 2.41, "mean_Å": 2.55}}, "charge_e": -0.61, "volume_Å³": 16.7, "moment_μB": 0.0, "atoms_near": "W -1.64 0.62 -1.65; W 2.13 -0.06 1.19; W 0.04 -2.33 0.75; W 1.06 2.02 -1.05; Ni -2.11 -0.83 1.11; Ni -0.03 -0.21 2.62; Ni 2.38 -0.17 -1.39; W 1.25 -2.18 -1.56; Ni -2.86 1.34 0.34; Ni -1.32 2.91 -0.65; Ni -0.80 -1.42 -2.94; Ni -2.07 1.16 2.54; W 0.81 0.37 -3.48"}, "moving_most_across_the_top": "the guest", "at_the_end": {"neighbours": {"Ni": {"count": 4, "shortest_Å": 2.47, "mean_Å": 2.72}, "W": {"count": 7, "shortest_Å": 2.36, "mean_Å": 2.73}}, "charge_e": -0.64, "volume_Å³": 16.0, "moment_μB": 0.0}, "jump_Å": 2.39, "neighbours_left_behind": 8, "other_atoms_that_moved_over_1_Å": ["W 1.9", "Ni 1.6", "W 1.3", "W 1.1", "W 1.0"], "band": [[0.0, 0.0], [0.1, 0.24], [0.1, 1.0], [0.1, 1.36], [0.2, 1.53], [1.5, 3.22], [2.4, 2.76]], "other_bands'_tops_eV": ["3.34", "3.45 (unfinished)", "3.94 (unfinished)", "4.78 (unfinished)"], "moved_with_spin": false, "rise_in_the_cell's_pressure_from_start_to_top_GPa": 1.54}}, {"cell": 2, "took_the_site_of_a_host_atom": "Ni", "solution_energy_eV": {"r²SCAN": -0.02, "PBEsol": 0.01, "RPBE": 0.1}, "barrier_eV": {"r²SCAN": 1.29, "PBEsol": 1.27, "RPBE": 1.07}, "top_over_the_element_eV": {"r²SCAN": 1.28, "PBEsol": 1.29, "RPBE": 1.17}, "end_over_start_eV": {"r²SCAN": 0.72, "PBEsol": 0.71, "RPBE": 0.52}, "log10_of_the_hop's_rate_per_s": {"100 °C": {"r²SCAN": -4.6, "PBEsol": -4.3, "RPBE": -1.6, "spread": 3.0}, "400 °C": {"r²SCAN": 3.5, "PBEsol": 3.6, "RPBE": 5.1, "spread": 1.6}}, "in_r²SCAN": {"start's_distance_from_the_void_Å": 1.5, "at_the_start": {"neighbours": {"Ni": {"count": 7, "shortest_Å": 2.51, "mean_Å": 2.66}, "W": {"count": 7, "shortest_Å": 2.43, "mean_Å": 2.9}}, "charge_e": -0.41, "volume_Å³": 15.2, "moment_μB": 0.0, "atoms_near": "W 1.91 -0.85 1.24; W 0.76 0.64 -2.29; Ni -1.80 0.20 -1.74; Ni -2.43 0.54 0.67; Ni -0.74 2.31 0.93; W -0.28 0.60 2.58; Ni -0.32 -1.91 1.84; Ni -0.37 -1.83 -1.93; Ni 2.58 0.68 -0.53; Ni 1.98 -1.61 -1.29; W -2.16 -1.91 0.11; W 1.21 2.86 -0.66; W 1.89 1.90 1.74; W 0.51 -3.44 -0.19"}, "host_atoms_displaced_over_1_Å_at_the_start": {"Ni": 2, "W": 2}, "rise_in_the_cell's_pressure_on_insertion_GPa": 2.44, "estimated_change_at_a_relaxed_volume_eV": {"solution_energy": -0.09, "barrier": -0.06}, "at_the_top": {"neighbours": {"Ni": {"count": 4, "shortest_Å": 2.41, "mean_Å": 2.71}, "W": {"count": 6, "shortest_Å": 2.51, "mean_Å": 2.65}}, "charge_e": -0.53, "volume_Å³": 16.2, "moment_μB": 0.0}, "moving_most_across_the_top": "the guest", "at_the_end": {"neighbours": {"Ni": {"count": 5, "shortest_Å": 2.34, "mean_Å": 2.68}, "W": {"count": 8, "shortest_Å": 2.56, "mean_Å": 2.79}}, "charge_e": -0.63, "volume_Å³": 15.4, "moment_μB": 0.0}, "jump_Å": 2.23, "neighbours_left_behind": 6, "other_atoms_that_moved_over_1_Å": ["Ni 2.3", "W 2.0"], "band": [[0.0, 0.0], [0.3, 0.25], [0.4, 0.62], [0.5, 0.93], [1.3, 1.19], [2.0, 1.03], [2.2, 0.71]], "other_bands'_tops_eV": ["1.19", "1.24", "1.24", "1.58 (unfinished)"], "moved_with_spin": false, "rise_in_the_cell's_pressure_from_start_to_top_GPa": 0.73}}, {"cell": 3, "took_the_site_of_a_host_atom": "Ni", "solution_energy_eV": {"r²SCAN": 1.18, "PBEsol": 1.23, "RPBE": 1.24}, "barrier_eV": {"r²SCAN": 0.81, "PBEsol": 0.85, "RPBE": 0.62}, "top_over_the_element_eV": {"r²SCAN": 1.99, "PBEsol": 2.08, "RPBE": 1.86}, "end_over_start_eV": {"r²SCAN": 0.54, "PBEsol": 0.51, "RPBE": 0.28}, "log10_of_the_hop's_rate_per_s": {"100 °C": {"r²SCAN": 2.0, "PBEsol": 1.4, "RPBE": 4.5, "spread": 3.1}, "400 °C": {"r²SCAN": 7.1, "PBEsol": 6.8, "RPBE": 8.5, "spread": 1.7}}, "host_settled_by_eV": {"r²SCAN": 0.02}, "in_r²SCAN": {"start's_distance_from_the_void_Å": 1.9, "at_the_start": {"neighbours": {"Ni": {"count": 6, "shortest_Å": 2.45, "mean_Å": 2.72}, "W": {"count": 7, "shortest_Å": 2.6, "mean_Å": 2.75}}, "charge_e": -0.52, "volume_Å³": 15.4, "moment_μB": 0.0, "atoms_near": "Ni 2.29 -0.79 0.36; Ni -1.16 -0.65 2.21; W -1.76 -1.91 0.03; W -0.51 1.76 1.85; Ni 1.30 0.06 2.27; W -1.90 0.87 -1.62; W 0.11 2.55 -0.77; Ni 0.65 0.12 -2.63; W 0.76 -2.49 -0.81; Ni 2.03 1.83 1.03; W 2.55 0.98 -1.18; W 0.37 -2.42 1.80; Ni -1.05 -1.46 -2.46; Ni -2.56 1.98 0.52; Ni 2.70 -1.35 -1.94"}, "host_atoms_displaced_over_1_Å_at_the_start": {"Ni": 2}, "rise_in_the_cell's_pressure_on_insertion_GPa": 2.99, "estimated_change_at_a_relaxed_volume_eV": {"solution_energy": -0.15, "barrier": -0.06}, "at_the_top": {"neighbours": {"Ni": {"count": 5, "shortest_Å": 2.3, "mean_Å": 2.48}, "W": {"count": 7, "shortest_Å": 2.35, "mean_Å": 2.91}}, "charge_e": -0.45, "volume_Å³": 14.8, "moment_μB": 0.0, "atoms_near": "Ni 2.25 0.32 -0.37; W -0.68 -2.18 -0.55; Ni 0.51 -0.62 2.30; W -0.71 1.17 -2.08; Ni -2.44 0.06 -0.57; Ni -1.26 2.17 0.12; W 0.93 1.89 1.51; Ni -1.37 0.76 2.15; W 1.88 -2.07 -1.35; W 1.60 -2.41 1.21; Ni 0.08 -1.24 -2.94; W 1.40 2.70 -1.03; Ni 2.77 0.22 1.84; Ni 1.86 0.32 -2.82; W -2.87 -1.07 1.64"}, "moving_most_across_the_top": "the guest", "at_the_end": {"neighbours": {"Ni": {"count": 6, "shortest_Å": 2.33, "mean_Å": 2.53}, "W": {"count": 5, "shortest_Å": 2.36, "mean_Å": 2.66}}, "charge_e": -0.54, "volume_Å³": 14.7, "moment_μB": 0.0}, "jump_Å": 2.06, "neighbours_left_behind": 7, "other_atoms_that_moved_over_1_Å": ["Ni 2.0", "Ni 1.7"], "band": [[0.0, 0.0], [0.1, 0.07], [0.4, 0.27], [0.6, 0.39], [0.7, 0.54], [0.9, 0.65], [1.1, 0.75], [1.3, 0.82], [1.6, 0.75], [1.9, 0.57], [2.1, 0.47]], "other_bands'_tops_eV": ["0.82", "1.09 (unfinished)", "1.64 (unfinished)", "4.35 (unfinished)"], "moved_with_spin": false, "rise_in_the_cell's_pressure_from_start_to_top_GPa": 0.56}}, {"cell": 3, "took_the_site_of_a_host_atom": "Ni", "solution_energy_eV": {"r²SCAN": 0.0, "PBEsol": 0.12, "RPBE": 0.14}, "barrier_eV": {"r²SCAN": 1.41, "PBEsol": 1.4, "RPBE": 1.12}, "top_over_the_element_eV": {"r²SCAN": 1.41, "PBEsol": 1.52, "RPBE": 1.26}, "end_over_start_eV": {"r²SCAN": 0.67, "PBEsol": 0.68, "RPBE": 0.44}, "log10_of_the_hop's_rate_per_s": {"100 °C": {"r²SCAN": -6.2, "PBEsol": -6.0, "RPBE": -2.2, "spread": 4.0}, "400 °C": {"r²SCAN": 2.6, "PBEsol": 2.6, "RPBE": 4.8, "spread": 2.2}}, "in_r²SCAN": {"start's_distance_from_the_void_Å": 1.5, "at_the_start": {"neighbours": {"Ni": {"count": 9, "shortest_Å": 2.53, "mean_Å": 2.73}, "W": {"count": 6, "shortest_Å": 2.66, "mean_Å": 2.84}}, "charge_e": -0.36, "volume_Å³": 15.2, "moment_μB": 0.0, "atoms_near": "Ni -1.79 1.62 -0.74; Ni 0.08 0.64 2.49; Ni 0.06 -1.73 -1.95; Ni 2.17 0.53 1.41; W -2.22 -1.28 -0.71; W 0.42 2.56 0.63; Ni 0.53 1.97 -1.75; W 0.96 -1.61 1.97; W 2.32 -1.34 -0.67; Ni -0.03 -2.78 0.19; Ni -1.12 0.18 -2.56; W -1.91 -1.09 1.96; Ni -1.93 1.50 1.64; Ni 1.42 0.14 -2.60; W 2.92 1.23 -0.81"}, "host_atoms_displaced_over_1_Å_at_the_start": {"Ni": 2}, "rise_in_the_cell's_pressure_on_insertion_GPa": 2.83, "estimated_change_at_a_relaxed_volume_eV": {"solution_energy": -0.12, "barrier": -0.06}, "at_the_top": {"neighbours": {"Ni": {"count": 7, "shortest_Å": 2.27, "mean_Å": 2.65}, "W": {"count": 4, "shortest_Å": 2.41, "mean_Å": 2.54}}, "charge_e": -0.52, "volume_Å³": 15.0, "moment_μB": 0.0, "atoms_near": "Ni 1.77 1.16 -0.82; W -1.08 -0.63 2.06; W -1.52 -1.29 -1.38; Ni -0.47 2.24 -0.97; W 1.94 -1.02 1.40; Ni -0.88 2.03 1.39; Ni 1.20 1.21 2.11; W -2.55 0.98 -0.02; Ni 1.24 -1.19 -2.12; Ni 0.07 0.74 -2.77; Ni 1.15 -2.64 -0.17; W -1.15 -3.38 0.21; Ni 0.18 -2.79 2.25"}, "moving_most_across_the_top": "Ni, 2.3 Å from the guest", "at_the_end": {"neighbours": {"Ni": {"count": 7, "shortest_Å": 2.43, "mean_Å": 2.74}, "W": {"count": 7, "shortest_Å": 2.43, "mean_Å": 2.82}}, "charge_e": -0.48, "volume_Å³": 15.1, "moment_μB": 0.0}, "jump_Å": 2.62, "neighbours_left_behind": 8, "other_atoms_that_moved_over_1_Å": ["Ni 2.5", "W 2.2", "Ni 2.0", "Ni 1.8", "Ni 1.1", "W 1.1"], "band": [[0.0, 0.0], [0.5, 0.62], [0.8, 1.09], [1.3], [1.6, 1.43], [1.8, 1.49], [2.1, 1.17], [2.2, 1.1], [2.4, 0.99], [2.5, 0.77], [2.6, 0.72]], "other_bands'_tops_eV": ["1.93", "2.25", "3.33 (unfinished)", "3.47 (unfinished)", "4.45 (unfinished)"], "moved_with_spin": false, "rise_in_the_cell's_pressure_from_start_to_top_GPa": 0.64}}], "run_times": ["a search for paths on the learned potential PET-MAD-S 1.6 (101 atoms): 2,950 s on 16 vCPUs (AMD EPYC).", "r²SCAN relaxations and elastic bands in our DFT code, for a guest in a void, 12 runs (101 atoms): 39 to 84 s each on one H200.", "searches for saddles and their ends with a learned potential, and not DFT, 6 runs (101 atoms): 81 to 155 s each on one shared H100.", "r²SCAN relaxations and elastic bands in our DFT code, for a guest in a void, 4 runs (101 atoms): 31 to 68 s each on one H100.", "searches for lower electronic states, and single points in r²SCAN, PBEsol and RPBE, in our DFT code, 3 runs (100 to 101 atoms): 49 to 126 s each on one H100.", "searches for lower electronic states, and single points in r²SCAN, PBEsol and RPBE, in our DFT code, 7 runs (100 to 101 atoms): 40 to 147 s each on one H200.", "r²SCAN relaxation of an element's crystal in our DFT code (2 atoms): 12 s on 8 vCPUs (AMD EPYC).", "PBEsol relaxation of an element's crystal in our DFT code (2 atoms): 9 s on 8 vCPUs (AMD EPYC).", "RPBE relaxation of an element's crystal in our DFT code (2 atoms): 8 s on 8 vCPUs (AMD EPYC)."]}